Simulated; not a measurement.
{"formula": "LaAg2", "space_group": "Imma", "property": "plasma frequency and Fermi velocity", "method": {"name": "r²SCAN", "program": "The DFT code and BoltzTraP2 26.3.1", "known_error": "In our tests on 28 metals, its plasma frequencies missed the measured ones by 13% in the median and were mostly too high, most of all in the magnets Fe and FeSn, at 1.7 and 2.6 times the measured."}, "notes": ["BoltzTraP2 interpolated the bands from 1619 irreducible k-points. The sums over the Fermi surface are at 300 K, without spin–orbit coupling. The plasma frequency is Drude's, unscreened. All electrons are taken to have one mean free path λ, which isn't calculated. Correlations that make electrons heavier are left out."], "caution": "The crystal's structure or ground state is in some doubt; see the notes after the results.", "structure": {"cell": {"a": 4.805, "b": 7.385, "c": 8.255}, "sites": [["La", "4e", 0, 0.25, 0.0339], ["Ag", "8h", 0, 0.0414, 0.6653]], "relaxed_in": "r²SCAN", "starting_structure": "a calculated one from the Materials Project"}, "values": {"plasma_frequency_eV": 3.84, "rms_fermi_velocity_1e5_m_per_s": 4.13, "resistivity_times_mean_free_path_1e-16_ohm_m2": 15.2, "lowest_plasma_frequency_eV": 3.37, "highest_plasma_frequency_eV": 4.3, "resistivity_times_mean_free_path_along_best_axis_1e-16_ohm_m2": 12.9, "resistivity_times_mean_free_path_along_worst_axis_1e-16_ohm_m2": 19.0}, "ground_state": {"method": "r²SCAN", "program": "dft", "energy_above_hull_meV_per_atom": 0, "magnetic_order": "none"}, "notes_on_the_results": {"notes": ["The plasma frequency is 4.30 eV along a, 3.81 along c and 3.37 along b, with a root mean square of 3.84.", "The resistivity times λ is 12.9 × 10⁻¹⁶ Ω m² along a, 15.0 along c and 19.0 along b, with a harmonic mean of 15.2.", "The remaining notes are on the crystal's structure and ground state.", "Learned potentials relaxed some other structures of this formula and put them higher, and DFT didn't calculate them, so one may still be lower."]}, "run_times": {"this_property": ["r²SCAN single point with band energies (6 atoms, 288 k-points, bands at 106 k-points): 30 s on 4 vCPUs (AMD EPYC).", "r²SCAN single point with band energies, 7 runs (6 atoms, 288 k-points): from 6 s (bands at 320 k-points) to 23 s (bands at 810 k-points) on 16 vCPUs, summing to 91 s.", "BoltzTraP2, band interpolation and Boltzmann transport, 4 runs (6 atoms, 5 bands): from 5 s (231 irreducible k-points) to 18 s (1,619 irreducible k-points) on 4 vCPUs (AMD EPYC), summing to 36 s.", "Together these used 29 vCPU-minutes."]}}